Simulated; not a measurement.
{"formula": "Tl2Ba4Cu2HgO10", "space_group": "I4/mmm", "property": "electric field gradients and quadrupole couplings", "method": {"name": "r²SCAN+U (U = 3 eV on Cu)", "program": "dft", "known_error": "These runs use the DFT code's usual PAW data, as the ground state did."}, "notes": ["The gradients are for atoms at rest. Vzz is the tensor's principal value of largest size. A coupling is the size of eQVzz/h, for the isotope's tabulated quadrupole moment Q (Stone, IAEA, INDC(NDS)-0833, 2021). A site's number counts its element's sites in the structure's order.", "Spin–orbit coupling is left out, which can move the gradients at and beside Tl and Hg. In our tests it moved some heavy elements' by next to nothing, and Bi's in Bi₂Se₃ by over half.", "We haven't compared a gradient at Tl and Hg with measurement, so the known error doesn't cover it.", "The gradients are those of the magnetic state, whose order, uneven filling of the orbitals or slight distortion can give a site a gradient or an asymmetry that the structure's symmetry forbids. Where it makes a site's atoms differ, the largest is given. An NQR line leaves out the hyperfine field of that order, which would split it.", "The remaining notes are on the crystal's structure and ground state.", "In our tests on ten oxides and oxychlorides of divalent Cu, the gap in r²SCAN with a U missed measured ones by 0.4 eV on average, and was from 1.0 too narrow to 0.4 too wide.", "r²SCAN+U can choose the wrong magnetic order, or give one to a crystal that really has none.", "Where Cu is beyond divalent, the gap and the moments can be false: r²SCAN with a U gave both to LaCuO₃, whose films are paramagnetic metals (Wang et al., arXiv:2504.07369, 2025)."], "caution": "The crystal's structure or ground state is in some doubt; see the notes after the results.", "values": {"sites": {"Tl": {"Vzz_1e21_V_per_m2": -82.3, "asymmetry": 0.0}, "Ba1": {"Vzz_1e21_V_per_m2": -1.26, "asymmetry": 0.0, "isotope": "137Ba", "quadrupole_coupling_size_MHz": 7.22, "highest_NQR_line_MHz": 3.61}, "Ba2": {"Vzz_1e21_V_per_m2": 4.75, "asymmetry": 0.0, "isotope": "137Ba", "quadrupole_coupling_size_MHz": 27.1, "highest_NQR_line_MHz": 13.6}, "Cu": {"Vzz_1e21_V_per_m2": -5.14, "asymmetry": 0.0, "isotope": "63Cu", "quadrupole_coupling_size_MHz": 27.3, "highest_NQR_line_MHz": 13.7}, "Hg": {"Vzz_1e21_V_per_m2": -79.0, "asymmetry": 0.0, "Vzz_axis": "along c (towards a neighbouring O)", "isotope": "201Hg", "quadrupole_coupling_size_MHz": 739, "highest_NQR_line_MHz": 369}, "O1": {"Vzz_1e21_V_per_m2": 14.3, "asymmetry": 0.0, "isotope": "17O", "quadrupole_coupling_size_MHz": 8.83, "highest_NQR_line_MHz": 2.65}, "O2": {"Vzz_1e21_V_per_m2": 17.3, "asymmetry": 0.0, "isotope": "17O", "quadrupole_coupling_size_MHz": 10.7, "highest_NQR_line_MHz": 3.22}, "O3": {"Vzz_1e21_V_per_m2": 11.3, "asymmetry": 0.0, "isotope": "17O", "quadrupole_coupling_size_MHz": 6.98, "highest_NQR_line_MHz": 2.09}, "O4": {"Vzz_1e21_V_per_m2": 10.9, "asymmetry": 0.47, "isotope": "17O", "quadrupole_coupling_size_MHz": 6.73, "highest_NQR_line_MHz": 1.94}}}, "structure": {"cell": {"a": 3.888, "c": 42.727}, "sites": [["Tl", "4e", 0, 0, 0.2237], ["Ba", "4e", 0, 0, 0.3433], ["Ba", "4e", 0, 0, 0.4315], ["Cu", "4e", 0, 0, 0.1126], ["Hg", "2a", 0, 0, 0], ["O", "4e", 0, 0, 0.0462], ["O", "4e", 0, 0, 0.1773], ["O", "4e", 0, 0, 0.2712], ["O", "8g", 0, 0.5, 0.1125]], "relaxed_in": "r²SCAN+U (U = 3 eV on Cu)", "starting_structure": "a calculated one from the Materials Project"}, "ground_state": {"method": "r²SCAN+U", "program": "dft", "energy_above_hull_meV_per_atom": 1, "magnetic_order": "antiferromagnetic"}, "notes_on_the_results": {"notes": ["The remaining notes are on the crystal's structure and ground state.", "The electrons with a U may settle in several states, and this is the lowest that a search found in this cell."]}, "run_times": {"this_property": ["r²SCAN+U single point with electric field gradients (38 atoms, 100 k-points, spin-polarised): 48 s on 16 vCPUs (Intel Xeon)."]}}